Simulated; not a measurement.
{"subject": "Diffusion of Mo in place of Cu, with one Cu vacancy, along the (112)[1-10] symmetric tilt boundary of CuAl2 (θ phase)", "series": ["Vacancies, alone or with a guest, diffusing along the (112)[1-10] symmetric tilt boundary of CuAl2 (θ phase), in which the moving element changes", "Diffusion of Mo in place of Cu, with one Cu vacancy, along grain boundaries of CuAl2 (θ phase), in which the boundary changes"], "method": "Plane-wave PAW r²SCAN, at a cutoff of 450 eV, with no spin–orbit coupling, zero-point energy, tunnelling or entropy. The periodic cell has 138 sites and one defect, 9.8 Å from its images. Its size is fixed, as are the atoms at its second boundary, 12.1 Å away. The perfect crystal's cell has 96 sites, and meshes that are about as dense. A learned potential proposed the defect's forms and the hops between them, some of several atoms at once, within about 4.5 Å of the boundary. An optimiser of ours then relaxed on r²SCAN's forces the forms that might be lowest, and the forms and saddles of the lowest routes, aiming at 0.03 eV/Å, on 6 k-points and with a Gaussian smearing of 0.25 eV. It passed by those of the host's hops that the potential, corrected by the case's DFT results, put about 0.3 eV or more under their route's top. For some lesser hop it found only a path that stays under the route's top, and no saddle. Hops in which atoms pass from site to site in a ring round the cell, or that take an antisite about half its width from the rest of the defect, were left out. Each relaxed hop was traced from end to end, in steps that move no atom by more than about 1 Å, so a short one may have no points but its ends and its top. No frequencies were calculated. Each energy is a single point on 31 k-points, with a search for lower electronic states, extrapolated from a smearing of 0.15 eV. There the program solves a few k-points and interpolates to the rest, and the search's trials take a coarser mesh. The other methods are such single points on r²SCAN's deciding structures, on 31 k-points, scaled to their own volume of CuAl2: PBEsol (360 eV, lengths × 1.0011) and RPBE (360 eV, lengths × 1.0199). Lengths, charges and moments are r²SCAN's. A route is a chain of hops that carries Mo on without end, at least partly along the named direction, and its migration barrier is its highest point over that defect's lowest form. A guest and its vacancy or extra atom travel together, within about half the cell's width, so routes on which they part are left out. Of the host's atoms only Cu was sent from site to site, so forms and routes with antisites weren't sought, though any that turned up count. They could raise or lower the barrier. Each migration barrier counts from the lowest state in its own cell, so where the boundary binds the mover it can have a higher one than the crystal and still carry more.", "known_errors": "In random cases without a gap, a second search, twice as hard and on another potential, changed the easiest direction's value by 0.03 eV on average (2% of the mean value), and by over 0.1 eV in 4 of 32, and the other direction's by 0.02 eV on average (1% of the mean value), and by over 0.1 eV in 3 of 32. In tests, mostly of metals' grain boundaries, a new search in a cell of about twice the area changed the easiest direction's value by 0.15 eV on average (8% of the mean value), and by over 0.1 eV in 7 of 12, and the other direction's by 0.13 eV on average (6% of the mean value), and by over 0.1 eV in 3 of 11. One ordered boundary or interface at 0 K isn't a real one, which is more disordered and has many routes. ", "lab_check": "Too few measurements could be compared to pass or fail our migration barriers in conducting compounds. The mean error of r²SCAN was 1.56 eV for 3 loosely measured activation energies of guests in films of TiN (205% of their size, with all of ours too high). Such measurements disagree widely, and a film may have open gaps between its grains.", "clean_boundary": {"method": "r²SCAN", "crystal": "θ phase", "disorientation_deg": 59.03, "energy_J_m2": 0.232, "excess_volume_A": 0.06, "roomiest_hole_radius_A": 2.33, "roomiest_hole_radius_in_the_bulk_A": 1.85, "repeat_in_coincidence_cells": 2, "found_by": "A search of 14,672 trials on interatomic potentials, ranked by the learned PET-MAD, varied the grains' slide, the boundary's number of atoms and its repeat, at the crystal's composition. r²SCAN relaxed the lowest candidates, and this is the lowest of those that ended soundly, or the simplest that ties with it."}, "doubts": ["At the boundary a lone Cu vacancy's lowest route passes through antisites in r²SCAN. Those weren't sought systematically beside the guest, so the guest's barrier may be too high, and its values don't compare with that vacancy's.", "Some of these results are doubtful; see the notes after them."], "in_the_perfect_crystal": [{"defect": "Mo in place of Cu, with one Cu vacancy", "searched": {"PET-MAD": {"starts": 111, "forms": 50, "paths": 386}, "r²SCAN": {"forms": 16, "paths": 7, "further_tops_looked_at": 30}}, "forms": [{"form": "A", "Mo": {"neighbours_A": {"Al": [2.52, 2.65, 2.65, 2.79, 2.79, 2.88, 2.88, 2.89, 2.89, 3.23], "Cu": [2.95, 2.95]}, "next_atom_beyond_those_A": 3.47, "Voronoi_volume_A3": 15.9, "from_the_nearest_Cu_site_A": 2.98, "moment_muB": 0.0}, "antisites": ["Al on Cu, 2.6 Å from the empty site"], "atoms_between_sites": ["Al", "Al", "Mo"], "element_of_the_empty_site": "Al", "emptiest_Cu_site_before_it_was_emptied": {"neighbours_A": {"Cu": [2.4, 2.4], "Al": [2.56, 2.56, 2.56, 2.56, 2.56, 2.56, 2.56, 2.56]}, "next_atom_beyond_those_A": 4.24, "Voronoi_volume_A3": 12.1}, "nearest_atom_to_that_site_now_A": 0.69, "Mo_to_that_A": 2.99, "host_atoms_well_off_their_sites": 2, "over_the_lowest_form_eV": {"r²SCAN": 0.0}}, {"form": "B", "Mo": {"neighbours_A": {"Cu": [2.48, 2.48], "Al": [2.59, 2.59, 2.6, 2.6, 2.61, 2.61, 2.63, 2.63]}, "next_atom_beyond_those_A": 4.22, "Voronoi_volume_A3": 12.9, "from_the_nearest_Cu_site_A": 0.09, "Bader_charge_e": -2.93, "moment_muB": 0.0}, "emptiest_Cu_site_before_it_was_emptied": {"neighbours_A": {"Cu": [2.4, 2.4], "Al": [2.56, 2.56, 2.56, 2.56, 2.56, 2.56, 2.56, 2.56]}, "next_atom_beyond_those_A": 4.24, "Voronoi_volume_A3": 12.1}, "nearest_atom_to_that_site_now_A": 2.34, "Mo_to_that_A": 4.16, "over_the_lowest_form_eV": {"r²SCAN": 0.44}}], "main_hops": [{"hop": 1, "between_forms": ["one that isn't listed", "one that isn't listed"], "atoms_that_move_A": [["Al", 2.25]], "Al_at_the_top": {"neighbours_A": {"Cu": [2.35, 2.81], "Al": [2.58, 2.58, 2.75, 3.06], "Mo": [2.7]}, "next_atom_beyond_those_A": 3.22, "Voronoi_volume_A3": 17.5, "moment_muB": 0.0}, "top_over_the_lowest_form_eV": {"r²SCAN": 0.97}}, {"hop": 2, "between_forms": ["one that isn't listed", "one that isn't listed"], "atoms_that_move_A": [["Al", 2.52], ["Al", 2.42]], "Al_at_the_top": {"neighbours_A": {"Cu": [2.37, 2.44], "Mo": [2.62], "Al": [2.64, 2.64, 2.64, 2.76, 2.76, 2.77, 2.92]}, "next_atom_beyond_those_A": 3.92, "Voronoi_volume_A3": 14.7, "moment_muB": 0.0}, "top_over_the_lowest_form_eV": {"r²SCAN": 1.0}}, {"hop": 3, "between_forms": ["A", "B"], "atoms_that_move_A": [["Mo", 2.94], ["Al", 2.04], ["Al", 2.03]], "Mo_at_the_top": {"neighbours_A": {"Al": [2.55, 2.58, 2.69, 2.75, 2.76, 2.99, 3.12], "Cu": [2.57, 2.82]}, "next_atom_beyond_those_A": 3.3, "Voronoi_volume_A3": 16.9, "moment_muB": 0.0}, "top_over_its_two_ends_eV": {"r²SCAN": [1.05, 0.61]}, "top_over_the_lowest_form_eV": {"r²SCAN": 1.05}}], "lowest_route_in_any_direction": {"hops_in_a_repeat": 12, "repeat_A": 4.8, "highest_hop": 3, "migration_barrier_eV": {"r²SCAN": 1.05, "PBEsol": 0.92, "RPBE": 0.85}}}], "at_the_boundary": [{"defect": "Mo in place of Cu, with one Cu vacancy", "searched": {"PET-MAD": {"starts": 716, "forms": 607, "paths": 454}, "r²SCAN": {"forms": 55, "paths": 22, "further_tops_looked_at": 19}}, "forms": [{"form": "A", "Mo": {"height_A": 0.13, "neighbours_A": {"Al": [2.52, 2.62, 2.64, 2.65, 2.74, 2.75, 2.8, 2.84, 2.89, 3.12], "Cu": [2.62, 2.85]}, "next_atom_beyond_those_A": 3.59, "Voronoi_volume_A3": 14.6, "from_the_nearest_Cu_site_A": 0.4, "moment_muB": 0.0}, "emptiest_Cu_site_before_it_was_emptied": {"height_A": 0.21, "neighbours_A": {"Al": [2.39, 2.44, 2.45, 2.52, 2.56, 2.6, 2.69], "Cu": [2.52, 2.74, 2.98]}, "next_atom_beyond_those_A": 3.19, "Voronoi_volume_A3": 13.1}, "nearest_atom_to_that_site_now_A": 2.05, "Mo_to_that_A": 3.44, "over_the_lowest_form_eV": {"r²SCAN": 0.0}}, {"form": "B", "Mo": {"height_A": 1.84, "neighbours_A": {"Al": [2.54, 2.58, 2.59, 2.59, 2.6, 2.63, 2.64, 2.72, 2.73], "Cu": [2.6, 2.84]}, "next_atom_beyond_those_A": 3.94, "Voronoi_volume_A3": 13.3, "from_the_nearest_Cu_site_A": 0.08, "moment_muB": 0.0}, "emptiest_Cu_site_before_it_was_emptied": {"height_A": 0.21, "neighbours_A": {"Al": [2.39, 2.44, 2.45, 2.52, 2.56, 2.6, 2.69], "Cu": [2.52, 2.74, 2.98]}, "next_atom_beyond_those_A": 3.19, "Voronoi_volume_A3": 13.1}, "nearest_atom_to_that_site_now_A": 2.13, "Mo_to_that_A": 5.02, "over_the_lowest_form_eV": {"r²SCAN": 0.08}}, {"form": "C", "Mo": {"height_A": 1.83, "neighbours_A": {"Al": [2.54, 2.55, 2.56, 2.57, 2.66, 2.66, 2.68, 2.69, 2.76], "Cu": [2.6, 2.79]}, "next_atom_beyond_those_A": 3.75, "Voronoi_volume_A3": 13.4, "from_the_nearest_Cu_site_A": 0.09, "moment_muB": 0.0}, "emptiest_Cu_site_before_it_was_emptied": {"height_A": 0.03, "neighbours_A": {"Al": [2.43, 2.46, 2.58, 2.59, 2.62, 2.66, 2.77], "Cu": [2.48, 2.72]}, "next_atom_beyond_those_A": 3.1, "Voronoi_volume_A3": 13.8}, "nearest_atom_to_that_site_now_A": 1.5, "Mo_to_that_A": 3.88, "host_atoms_well_off_their_sites": 2, "over_the_lowest_form_eV": {"r²SCAN": 0.45}}, {"form": "D", "Mo": {"height_A": 0.37, "neighbours_A": {"Al": [2.56, 2.62, 2.64, 2.68, 2.69, 2.78, 2.8, 2.99, 3.04, 3.12, 3.17], "Cu": [2.63, 2.88, 3.3]}, "next_atom_beyond_those_A": 4.11, "Voronoi_volume_A3": 14.8, "from_the_nearest_Cu_site_A": 2.36, "moment_muB": 0.0}, "antisites": ["Al on Cu, 5.0 Å from the empty site", "Mo on Al, 3.7 Å from the empty site"], "atoms_between_sites": ["Al"], "element_of_the_empty_site": "Cu", "emptiest_Cu_site_before_it_was_emptied": {"height_A": 0.21, "neighbours_A": {"Al": [2.39, 2.44, 2.45, 2.52, 2.56, 2.6, 2.69], "Cu": [2.52, 2.74, 2.98]}, "next_atom_beyond_those_A": 3.19, "Voronoi_volume_A3": 13.1}, "nearest_atom_to_that_site_now_A": 2.15, "Mo_to_that_A": 3.28, "host_atoms_well_off_their_sites": 1, "over_the_lowest_form_eV": {"r²SCAN": 0.52}}, {"form": "E", "Mo": {"height_A": 0.06, "neighbours_A": {"Al": [2.51, 2.64, 2.66, 2.66, 2.73, 2.74, 2.79, 2.82, 2.84, 3.17], "Cu": [2.62, 2.86]}, "next_atom_beyond_those_A": 3.73, "Voronoi_volume_A3": 14.5, "from_the_nearest_Cu_site_A": 0.12, "moment_muB": 0.0}, "emptiest_Cu_site_before_it_was_emptied": {"height_A": 3.8, "neighbours_A": {"Cu": [2.4, 2.52], "Al": [2.42, 2.52, 2.54, 2.55, 2.55, 2.56, 2.6, 2.61]}, "next_atom_beyond_those_A": 4.11, "Voronoi_volume_A3": 12.1}, "nearest_atom_to_that_site_now_A": 2.11, "Mo_to_that_A": 5.24, "over_the_lowest_form_eV": {"r²SCAN": 0.64}}, {"form": "F", "Mo": {"height_A": 0.53, "neighbours_A": {"Al": [2.46, 2.59, 2.61, 2.64, 2.64, 2.66, 2.78, 2.89, 2.94], "Cu": [2.75, 2.83, 3.07, 3.21]}, "next_atom_beyond_those_A": 4.15, "Voronoi_volume_A3": 14.2, "from_the_nearest_Cu_site_A": 2.03, "moment_muB": 0.0}, "antisites": ["Al on Cu, 2.6 Å from the empty site"], "atoms_between_sites": ["Al", "Al", "Al", "Al", "Al", "Al", "Cu", "Mo"], "element_of_the_empty_site": "Al", "emptiest_Cu_site_before_it_was_emptied": {"height_A": 1.89, "neighbours_A": {"Al": [2.46, 2.5, 2.52, 2.59, 2.61, 2.61, 2.62, 2.7, 3.18], "Cu": [2.5, 2.89]}, "next_atom_beyond_those_A": 3.93, "Voronoi_volume_A3": 13.3}, "nearest_atom_to_that_site_now_A": 0.46, "Mo_to_that_A": 2.53, "host_atoms_well_off_their_sites": 7, "over_the_lowest_form_eV": {"r²SCAN": 0.74}}, {"form": "G", "Mo": {"height_A": 1.06, "neighbours_A": {"Al": [2.49, 2.52, 2.66, 2.71, 2.77, 2.79, 2.93, 2.94, 2.98, 3.18, 3.25], "Cu": [2.85, 2.93]}, "next_atom_beyond_those_A": 4.19, "Voronoi_volume_A3": 15.6, "from_the_nearest_Cu_site_A": 2.46, "moment_muB": 0.0}, "antisites": ["Al on Cu, 2.5 Å from the empty site", "Mo on Al, 2.9 Å from the empty site"], "atoms_between_sites": ["Al", "Al", "Al", "Al", "Cu"], "element_of_the_empty_site": "Al", "emptiest_Cu_site_before_it_was_emptied": {"height_A": 0.21, "neighbours_A": {"Al": [2.39, 2.44, 2.45, 2.52, 2.56, 2.6, 2.69], "Cu": [2.52, 2.74, 2.98]}, "next_atom_beyond_those_A": 3.19, "Voronoi_volume_A3": 13.1}, "nearest_atom_to_that_site_now_A": 1.79, "Mo_to_that_A": 5.26, "host_atoms_well_off_their_sites": 5, "over_the_lowest_form_eV": {"r²SCAN": 1.76}}, {"form": "H", "Mo": {"height_A": 0.12, "neighbours_A": {"Al": [2.56, 2.65, 2.65, 2.66, 2.69, 2.73, 2.76, 2.85, 2.89], "Cu": [2.71, 3.04, 3.25, 3.25]}, "next_atom_beyond_those_A": 3.4, "Voronoi_volume_A3": 15.0, "from_the_nearest_Cu_site_A": 0.2, "moment_muB": 0.0}, "emptiest_Cu_site_before_it_was_emptied": {"height_A": 3.82, "neighbours_A": {"Cu": [2.41, 2.47], "Al": [2.49, 2.53, 2.54, 2.54, 2.54, 2.55, 2.56, 2.6]}, "next_atom_beyond_those_A": 3.98, "Voronoi_volume_A3": 12.1}, "nearest_atom_to_that_site_now_A": 1.99, "Mo_to_that_A": 3.81, "host_atoms_well_off_their_sites": 2, "over_the_lowest_form_eV": {"r²SCAN": 1.92}}], "main_hops": [{"hop": 1, "between_forms": ["C", "F"], "atoms_that_move_A": [["Mo", 2.5], ["Al", 2.17], ["Al", 1.7], ["Cu", 1.16], ["Al", 1.11]], "Mo_at_the_top": {"height_A": 0.82, "neighbours_A": {"Al": [2.46, 2.55, 2.61, 2.76, 2.78, 2.81, 2.87], "Cu": [2.69, 2.93]}, "next_atom_beyond_those_A": 3.14, "Voronoi_volume_A3": 16.0, "moment_muB": 0.0}, "top_over_its_two_ends_eV": {"r²SCAN": [1.94, 1.65]}, "top_over_the_lowest_form_eV": {"r²SCAN": 2.39}}, {"hop": 2, "between_forms": ["one that isn't listed", "H"], "atoms_that_move_A": [["Cu", 2.62], ["Al", 1.07]], "Cu_at_the_top": {"height_A": 3.2, "neighbours_A": {"Al": [2.29, 2.29, 2.38, 2.65, 2.69, 2.86], "Cu": [2.42]}, "next_atom_beyond_those_A": 3.07, "Voronoi_volume_A3": 14.3, "moment_muB": -0.0}, "top_over_the_lowest_form_eV": {"r²SCAN": 2.43}}, {"hop": 3, "between_forms": ["H", "E"], "atoms_that_move_A": [["Cu", 2.64], ["Al", 1.17], ["Al", 0.8]], "Cu_at_the_top": {"height_A": 3.14, "neighbours_A": {"Al": [2.27, 2.31, 2.4, 2.71, 2.72, 2.75], "Cu": [2.35]}, "next_atom_beyond_those_A": 3.22, "Voronoi_volume_A3": 14.2, "moment_muB": -0.0}, "top_over_its_two_ends_eV": {"r²SCAN": [0.59, 1.88]}, "top_over_the_lowest_form_eV": {"r²SCAN": 2.52}}, {"hop": 4, "between_forms": ["D", "G"], "atoms_that_move_A": [["Mo", 2.6], ["Al", 2.14], ["Al", 1.47], ["Cu", 1.03]], "Mo_at_the_top": {"height_A": 0.5, "neighbours_A": {"Cu": [2.46, 2.78], "Al": [2.55, 2.58, 2.61, 2.69, 2.74, 2.78, 2.99, 3.01, 3.1]}, "next_atom_beyond_those_A": 3.24, "Voronoi_volume_A3": 15.3, "moment_muB": 0.0}, "top_over_its_two_ends_eV": {"r²SCAN": [2.18, 0.94]}, "top_over_the_lowest_form_eV": {"r²SCAN": 2.7}}], "lowest_route_along_[1-10]": {"highest_hop": 4, "migration_barrier_eV": {"r²SCAN": 2.7, "PBEsol": 2.72, "RPBE": 2.42}}, "lowest_route_along_[11-1]": {"highest_hop": 3, "migration_barrier_eV": {"r²SCAN": 2.52, "PBEsol": 2.64, "RPBE": 2.32}}}], "result": {"in the perfect crystal": {"migration_barrier_eV": {"r²SCAN": 1.05, "PBEsol": 0.92, "RPBE": 0.85}}, "along [1-10]": {"migration_barrier_eV": {"r²SCAN": 2.7, "PBEsol": 2.72, "RPBE": 2.42}}, "along [11-1]": {"migration_barrier_eV": {"r²SCAN": 2.52, "PBEsol": 2.64, "RPBE": 2.32}}, "segregation_energy_eV_negative_if_bound": {"r²SCAN": -1.36, "PBEsol": -1.67, "RPBE": -1.45}, "easiest_top_over_the_lowest_state_in_the_perfect_crystal_eV": {"r²SCAN": 1.16, "PBEsol": 0.98, "RPBE": 0.86}, "easiest_direction_less_the_perfect_crystal_eV": {"r²SCAN": 1.47, "PBEsol": 1.72, "RPBE": 1.46}, "agreement": "The methods agree on the sign. In r²SCAN, PBEsol and RPBE the migration barrier is higher along the boundary. They span 0.26 eV, or 15% of the largest.", "with_the_segregation_energy_counted": {"about": "That difference plus the segregation energy is the change in the activation energy of the flux that this defect carries, while it's dilute and in equilibrium with the perfect crystal. A strongly bound one soon fills its sites, and then gains less. Another defect may carry more.", "easiest_direction_less_the_perfect_crystal_eV": {"r²SCAN": 0.11, "PBEsol": 0.06, "RPBE": 0.01}, "agreement": "In r²SCAN and PBEsol that flux has a higher activation energy along the boundary. In RPBE the difference is within 0.05 eV of zero. They span 0.10 eV, or 91% of the largest."}, "log10_rates": {"about": "The common logarithm of (kT/h) exp(−E/kT), per second, with that migration barrier as E. The prefactor is assumed, and entropies and correlation are left out, so it may be off by a few powers of ten. It's for a defect that is already there.", "at_100_C": {"easiest direction": {"r²SCAN": -21.1, "PBEsol": -22.8, "RPBE": -18.4, "spread": 4.4}, "perfect crystal": {"r²SCAN": -1.3, "PBEsol": 0.5, "RPBE": 1.4, "spread": 2.7}}, "at_400_C": {"easiest direction": {"r²SCAN": -5.7, "PBEsol": -6.6, "RPBE": -4.2, "spread": 2.4}, "perfect crystal": {"r²SCAN": 5.3, "PBEsol": 6.3, "RPBE": 6.8, "spread": 1.5}}}}, "structures": {"of": "Mo in place of Cu, with one Cu vacancy, at the boundary, relaxed in r²SCAN", "cell_A": [[8.4873, 4.8752, 0.0], [0.0, 9.7504, 0.0], [0.0, 0.0, 24.1337]], "boundary_at_z_A": 12.07, "symbols": "Al Al Al Al Al Al Al Al Al Al Al Al Al Al Al Cu Cu Cu Cu Cu Cu Cu Cu Cu Cu Cu Al Al Al Al Al Al Al Al Al Al Al Al Al Al Al Al Al Al Al Al Al Al Al Al Al Al Al Al Al Al Al Al Al Al Al Al Al Al Al Al Al Al Al Al Al Al Al Al Al Al Al Al Al Al Al Al Al Al Al Al Al Al Al Al Al Al Al Al Al Al Al Al Al Al Al Al Al Cu Cu Cu Cu Cu Cu Cu Cu Cu Cu Cu Cu Cu Cu Cu Cu Cu Cu Cu Cu Cu Cu Cu Cu Cu Cu Cu Cu Cu Cu Cu Cu Cu Mo", "lowest_form_A": [[5.26, 6.21, 0.24], [5.37, 11.35, 0.3], [1.02, 3.48, 0.87], [1.04, 8.43, 1.06], [6.68, 4.68, 1.79], [3.84, 9.62, 1.83], [6.82, 9.65, 1.85], [3.94, 4.65, 1.85], [4.6, 9.84, 22.17], [7.44, 8.48, 22.81], [7.35, 13.24, 23.09], [3.24, 3.05, 23.46], [3.14, 7.98, 23.46], [8.26, 5.86, 23.91], [8.46, 10.73, 23.94], [2.21, 10.49, 0.03], [5.4, 8.66, 0.21], [7.33, 7.24, 1.54], [7.44, 12.09, 1.56], [3.24, 7.19, 1.64], [3.24, 2.31, 1.65], [5.28, 12.27, 22.18], [5.28, 7.36, 22.19], [1.08, 7.25, 22.24], [1.07, 2.35, 22.29], [2.49, 5.52, 24.07], [1.15, 5.88, 2.4], [1.1, 1.11, 2.41], [5.36, 12.13, 3.08], [5.34, 7.3, 3.09], [8.28, 13.34, 3.76], [8.28, 8.44, 3.77], [2.45, 3.54, 3.84], [2.46, 8.41, 3.84], [5.38, 4.74, 4.47], [5.39, 9.61, 4.47], [1.13, 1.24, 5.22], [1.16, 6.11, 5.23], [6.76, 7.29, 5.87], [6.76, 12.17, 5.88], [4.04, 7.26, 5.9], [4.05, 2.4, 5.9], [1.16, 8.46, 6.52], [1.17, 3.58, 6.54], [5.42, 4.92, 7.31], [5.4, 9.82, 7.3], [8.33, 11.02, 7.98], [8.36, 6.16, 7.9], [2.52, 10.98, 7.97], [2.52, 6.08, 8.01], [5.42, 7.28, 8.65], [5.44, 12.19, 8.7], [1.16, 8.64, 9.35], [1.18, 3.8, 9.34], [6.73, 9.82, 9.84], [6.92, 5.04, 9.85], [3.77, 9.66, 10.12], [4.09, 4.82, 10.04], [1.21, 6.26, 11.0], [1.19, 1.4, 11.06], [5.21, 11.31, 11.48], [5.34, 6.68, 11.42], [0.08, 8.79, 11.86], [0.18, 3.95, 11.86], [3.13, 8.02, 12.4], [3.18, 3.26, 12.44], [7.43, 11.23, 12.87], [7.35, 6.17, 13.08], [1.75, 9.88, 13.8], [4.5, 5.08, 13.91], [1.79, 5.06, 13.86], [4.45, 9.87, 13.9], [7.32, 8.74, 14.44], [7.25, 13.53, 14.43], [3.07, 2.45, 15.19], [3.11, 7.34, 15.16], [0.19, 1.3, 15.8], [0.2, 6.17, 15.8], [5.98, 11.06, 15.93], [5.98, 6.21, 15.92], [3.06, 9.85, 16.53], [3.09, 4.99, 16.52], [7.32, 13.4, 17.28], [7.34, 8.53, 17.27], [1.71, 7.34, 17.9], [1.73, 2.46, 17.9], [4.43, 7.36, 17.98], [4.43, 12.25, 18.0], [7.34, 6.18, 18.59], [7.35, 11.05, 18.59], [3.08, 9.72, 19.35], [3.1, 4.84, 19.37], [0.18, 3.6, 19.99], [0.2, 8.49, 20.0], [6.02, 3.68, 20.06], [6.01, 8.56, 20.06], [3.11, 7.39, 20.68], [3.11, 2.49, 20.69], [7.36, 5.94, 21.38], [7.38, 10.93, 21.4], [1.72, 4.74, 21.9], [1.75, 9.66, 21.92], [4.53, 4.93, 22.09], [7.47, 6.05, 3.74], [7.51, 10.94, 3.8], [3.26, 6.01, 3.82], [3.25, 10.9, 3.84], [7.52, 4.86, 5.84], [7.53, 9.74, 5.88], [3.28, 9.7, 5.9], [3.28, 4.83, 5.91], [7.57, 13.41, 7.94], [7.54, 8.53, 7.94], [3.28, 8.51, 8.0], [3.3, 3.63, 8.01], [3.28, 2.4, 10.15], [3.29, 7.24, 10.11], [7.52, 7.44, 10.18], [7.49, 12.18, 10.2], [6.21, 9.04, 12.11], [1.04, 7.4, 13.65], [1.04, 2.5, 13.61], [5.23, 7.46, 13.76], [5.16, 12.17, 13.85], [0.92, 8.59, 15.8], [0.94, 3.71, 15.81], [5.19, 8.61, 15.93], [5.19, 3.73, 15.92], [0.95, 9.78, 17.9], [0.97, 4.89, 17.92], [5.21, 4.93, 17.99], [5.21, 9.81, 17.99], [0.97, 1.23, 20.01], [0.97, 6.1, 20.0], [5.23, 6.15, 20.06], [5.24, 11.0, 20.08], [5.92, 4.05, 11.94]], "top_of_the_easiest_route_A": [[5.26, 6.21, 0.24], [5.37, 11.35, 0.3], [1.02, 3.48, 0.87], [1.04, 8.43, 1.06], [6.68, 4.68, 1.79], [3.84, 9.62, 1.83], [6.82, 9.65, 1.85], [3.94, 4.65, 1.85], [4.6, 9.84, 22.17], [7.44, 8.48, 22.81], [7.35, 13.24, 23.09], [3.24, 3.05, 23.46], [3.14, 7.98, 23.46], [8.26, 5.86, 23.91], [8.46, 10.73, 23.94], [2.21, 10.49, 0.03], [5.4, 8.66, 0.21], [7.33, 7.24, 1.54], [7.44, 12.09, 1.56], [3.24, 7.19, 1.64], [3.24, 2.31, 1.65], [5.28, 12.27, 22.18], [5.28, 7.36, 22.19], [1.08, 7.25, 22.24], [1.07, 2.35, 22.29], [2.49, 5.52, 24.07], [1.14, 5.88, 2.39], [1.09, 1.11, 2.41], [5.35, 12.13, 3.07], [5.32, 7.3, 3.08], [8.26, 13.33, 3.75], [8.26, 8.43, 3.78], [2.42, 3.53, 3.82], [2.45, 8.41, 3.83], [5.35, 4.73, 4.45], [5.36, 9.62, 4.46], [1.11, 1.23, 5.22], [1.12, 6.1, 5.22], [6.73, 7.28, 5.86], [6.71, 12.17, 5.86], [4.01, 7.25, 5.89], [4.01, 2.38, 5.89], [1.13, 8.45, 6.5], [1.1, 3.57, 6.52], [5.36, 4.91, 7.25], [5.37, 9.78, 7.31], [8.27, 11.02, 7.9], [8.27, 6.14, 7.94], [2.47, 10.93, 7.98], [2.45, 6.07, 7.96], [5.37, 7.22, 8.58], [5.37, 12.14, 8.6], [1.13, 8.73, 9.24], [1.09, 3.62, 9.3], [6.84, 9.88, 9.92], [6.66, 4.97, 9.82], [4.08, 9.64, 10.08], [3.83, 4.77, 10.1], [1.1, 6.09, 10.52], [1.12, 1.37, 10.94], [5.22, 11.66, 11.33], [5.27, 6.67, 11.36], [0.45, 8.73, 11.8], [0.14, 3.88, 11.85], [3.22, 8.37, 12.38], [2.92, 3.17, 12.3], [7.56, 11.34, 12.4], [7.32, 6.41, 13.1], [1.75, 9.96, 13.92], [4.7, 4.62, 13.69], [1.93, 4.83, 14.23], [4.49, 9.6, 14.36], [7.79, 9.55, 14.31], [7.42, 13.43, 14.42], [3.15, 2.39, 15.08], [3.07, 7.28, 15.36], [0.06, 1.38, 15.82], [0.39, 6.27, 16.03], [6.17, 11.01, 16.06], [5.72, 5.84, 15.82], [3.09, 9.83, 16.62], [3.14, 4.8, 16.62], [7.36, 13.39, 17.3], [7.46, 8.61, 17.3], [1.84, 7.41, 18.01], [1.68, 2.49, 17.88], [4.57, 7.35, 17.91], [4.43, 12.17, 17.99], [7.35, 6.21, 18.61], [7.38, 11.03, 18.63], [3.12, 9.74, 19.37], [3.13, 4.84, 19.41], [0.21, 3.62, 19.99], [0.2, 8.51, 20.02], [6.02, 3.66, 20.06], [6.03, 8.54, 20.03], [3.14, 7.39, 20.68], [3.12, 2.48, 20.69], [7.37, 5.93, 21.38], [7.39, 10.92, 21.41], [1.71, 4.75, 21.92], [1.74, 9.66, 21.93], [4.54, 4.93, 22.09], [7.46, 6.05, 3.74], [7.5, 10.93, 3.8], [3.24, 6.01, 3.81], [3.23, 10.9, 3.83], [7.49, 4.85, 5.82], [7.48, 9.72, 5.86], [3.25, 9.7, 5.9], [3.23, 4.8, 5.89], [7.49, 13.42, 7.9], [7.48, 8.52, 7.95], [3.26, 8.49, 8.0], [3.22, 3.62, 7.98], [3.23, 2.31, 10.06], [3.18, 7.27, 10.1], [7.4, 7.34, 10.2], [7.48, 12.35, 10.11], [6.5, 4.06, 12.1], [3.01, 5.86, 12.28], [1.14, 7.21, 13.65], [1.0, 2.55, 13.76], [4.88, 7.08, 13.73], [5.38, 11.92, 13.72], [0.96, 8.62, 15.83], [-1.99, 3.05, 15.2], [5.24, 3.5, 15.86], [0.94, 9.82, 17.91], [1.06, 4.89, 17.95], [5.25, 4.86, 17.99], [5.24, 9.74, 17.94], [0.99, 1.23, 20.02], [1.0, 6.12, 20.03], [5.24, 6.13, 20.06], [5.26, 10.99, 20.08], [6.01, 9.17, 12.27]]}, "notes_on_the_results": {"doubts": ["For Mo in place of Cu, with one Cu vacancy, at the boundary: its route along [1-10] passes a form with an atom on another element's site, and such routes weren't sought systematically.", "For Mo in place of Cu, with one Cu vacancy, at the boundary: its route along [11-1] passes a form with an atom on another element's site, and such routes weren't sought systematically.", "For Mo in place of Cu, with one Cu vacancy, in the perfect crystal: its lowest form has an atom on another element's site, and might come apart. Such forms weren't sought systematically, so other cells may have one that was missed. In r²SCAN, at the relaxations' settings, it lies 0.31 eV under the lowest relaxed form with none, from which its barriers would be that much lower.", "For Mo in place of Cu, with one Cu vacancy, in the perfect crystal: its route in any direction passes a form with an atom on another element's site, and such routes weren't sought systematically."]}, "run_times": ["search for forms and paths on the learned potential PET-MAD, 2 runs (95 to 137 atoms): 38 to 6,289 s each on 16 vCPUs (AMD EPYC, Intel Xeon).", "r²SCAN relaxations of forms, paths and saddles in the DFT code, 37 runs (95 to 137 atoms): 14 to 220 s each on one H100.", "force constants on the learned potential PET-MAD, from which DFT's optimiser starts, 31 runs (95 to 137 atoms): 25 to 172 s each on 8 vCPUs (AMD EPYC, Intel Xeon).", "search for forms and paths on the learned potential PET-MAD, 26 runs (95 to 137 atoms): 3 to 3,744 s each on 8 vCPUs (AMD EPYC, Intel Xeon).", "r²SCAN single point, with a search for lower electronic states, in the DFT code, 18 runs (95 to 137 atoms): 21 to 42 s each on one H100.", "PBEsol stresses of the perfect crystal, for its lattice, in the DFT code (6 atoms): 51 s on 16 vCPUs (AMD EPYC).", "PBEsol single point, with a search for lower electronic states, in the DFT code, 8 runs (95 to 137 atoms): 16 to 24 s each on one H100.", "RPBE stresses of the perfect crystal, for its lattice, in the DFT code (6 atoms): 49 s on 16 vCPUs (AMD EPYC).", "RPBE single point, with a search for lower electronic states, in the DFT code, 9 runs (95 to 138 atoms): 16 to 37 s each on one H100.", "r²SCAN single point, with a search for lower electronic states, in the DFT code (138 atoms): 25 s on one H200.", "PBEsol single point, with a search for lower electronic states, in the DFT code (138 atoms): 15 s on one H200.", "r²SCAN relaxations of forms, paths and saddles in the DFT code, 29 runs (95 atoms): 140 to 5,006 s each on 8 vCPUs (AMD EPYC 9755).", "r²SCAN single point, with a search for lower electronic states, in the DFT code (96 atoms): 247 s on 8 vCPUs (AMD EPYC).", "PBEsol single point, with a search for lower electronic states, in the DFT code (96 atoms): 120 s on 8 vCPUs (AMD EPYC).", "RPBE single point, with a search for lower electronic states, in the DFT code (96 atoms): 129 s on 8 vCPUs (AMD EPYC)."]}